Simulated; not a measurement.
{"formula": "(H3O)2ZrF6", "space_group": "C2/c", "property": "lattice thermal conductivity", "of": {"temperature_K": 600}, "method": {"name": "the phonons' Boltzmann equation with three-phonon, four-phonon and isotope scattering, and wave-like tunnelling between branches, on forces from r²SCAN+rVV10", "program": "The DFT code, phono3py 4.13 and FourPhonon 1.3, with our own scripts for the force constants", "known_error": "In our tests near 300 K, some in PBEsol, crystals that were too anharmonic for this method or had imaginary modes came out at 0.3 to 4 times the measured value."}, "notes": ["The crystal is taken as perfectly ordered, and any mixing of its elements on one kind of site, as in a solid solution, would usually lower the conductivity, and greatly if their masses differ widely.", "An element's sites are numbered in the order in which the structure lists them.", "Wavevectors q are in the reciprocal axes of the conventional cell.", "The remaining notes are on the crystal's structure and ground state.", "The gap in r²SCAN+rVV10 is typically 20 to 30% too narrow, by our tests."], "caution": "Some of these results are doubtful; see the notes after them.", "structure": {"cell": {"a": 6.892, "b": 12.484, "c": 6.662, "beta": 109.51}, "sites": [["Zr", "4e", 0, 0.0498, 0.25], ["O", "8f", 0.0688, 0.3227, 0.0011], ["H", "8f", 0.0846, 0.3184, 0.573], ["H", "8f", 0.1164, 0.2693, 0.1207], ["H", "8f", 0.1147, 0.3979, 0.0547], ["F", "8f", 0.0078, 0.0916, 0.5563], ["F", "8f", 0.1883, 0.1906, 0.3042], ["F", "8f", 0.2018, 0.5009, 0.1401]], "relaxed_in": "r²SCAN+rVV10", "starting_structure": "a calculated one from the Materials Project"}, "values": {"conductivity_W_per_m_K": null}, "ground_state": {"method": "r²SCAN+rVV10", "program": "dft", "energy_above_hull_meV_per_atom": 0, "magnetic_order": "none"}, "notes_on_the_results": {"notes": ["The conductivity isn't settled, since the calculation gives its phonons a mean width of 19.1% of their frequencies, counting none as over 100%, which is too wide for the method, whose limit is 8%. That width may be the method's error, since the crystal has stiff bonds, with phonons up to 3130 cm⁻¹, and where such bonds swing, as in a molecular ion, this method can overstate four-phonon scattering. Without four-phonon scattering, whose calculated rates are unsure once they are so high, the mean width would be 7.7%. The fitted force constants give no imaginary phonon.", "Much of the heat would pass by tunnelling between modes, which this method overestimates in a crystal of weakly bound layers, chains or molecules. The solution itself came to 1.70 W/(m K), as a mean over directions. That and the figures below may be far off, and count as no values. In our tests, crystals that were too anharmonic mostly came out at 0.4 to 0.9 times their measured conductivities, but CuI at 4 times. The force constants were fitted to the forces in 70 randomly displaced supercells, with Born charges found by perturbation theory with r²SCAN.", "By direction, the solution came to 1.49 W/(m K) along a, 1.76 along b and 1.46 along c, and its principal values are 1.10, 1.76 and 2.24. The lowest lies 35° from c. The lowest isn't settled, since much of it is tunnelling between modes, which this method overestimates across weakly bound layers or chains. The middle principal value, 1.76, may be too high, since 84% of it is tunnelling between modes, which this method overestimates across weakly bound chains or molecules.", "The heat capacity is 3.38 MJ/(m³ K). In displacements as large as classical thermal motion's, the cubic forces are 30% of the harmonic ones. The strongest bonds set that figure, which says little of a loosely held atom. Over all the modes, most of which carry little heat, the phonons' widths are on average 19.1% of their frequencies, and would be 7.7% without four-phonon scattering. Four-phonon collisions make 38% of the scattering of those that carry the heat.", "Half of the heat is carried by phonons below 48 cm⁻¹, and nine tenths below 352, in a spectrum that reaches 3130 and whose widest gap runs from 1690 to 2754. Half is carried by free paths of over 3.3 nm, in modes that hold 0.63% of the heat capacity. Half is carried by phonons that are faster than 2.5 km/s, and half by those that live longer than 1.3 ps. These medians follow whichever modes still carry the heat, so more scattering can raise them.", "By frequency, in steps of 50 cm⁻¹ from zero, the shares of the heat are 52, 19, 4, 4, 6, 3, 2, 2, 2 and 3%, with 3% above 500. By branch, counted from the lowest at each wavevector, the first 6 carry 21, 30, 15, 2, 1 and 2%, and the other 84 together 30%.", "These are the 8 modes with the largest shares of the heat on this mesh of 210 wavevectors, each with its number of equivalent wavevectors, its frequency, speed and lifetime, and their joint share: branch 2 at q = (0, 0, 1/7), ×2, 25 cm⁻¹, 4.2 km/s, 5.8 ps, 4.9%; branch 3 at q = (1/5, 0, −1/7), ×2, 42 cm⁻¹, 5.0 km/s, 2.6 ps, 4.1%; branch 2 at q = (0, 1/3, 1/7), ×4, 39 cm⁻¹, 3.1 km/s, 3.5 ps, 3.3%; branch 2 at q = (1/5, 0, −1/7), ×2, 31 cm⁻¹, 4.2 km/s, 2.4 ps, 2.7%; branch 3 at q = (0, 0, 1/7), ×2, 42 cm⁻¹, 5.0 km/s, 2.3 ps, 2.7%; branch 2 at q = (1/5, 0, 0), ×2, 28 cm⁻¹, 2.8 km/s, 5.0 ps, 2.5%; branch 1 at q = (0, 1/3, 1/7), ×4, 26 cm⁻¹, 2.4 km/s, 4.4 ps, 2.5%; branch 1 at q = (0, 0, 1/7), ×2, 19 cm⁻¹, 2.7 km/s, 7.1 ps, 2.5%. The modes nearest Γ also stand for the longer waves that the mesh misses, so their shares, and those of the lowest frequencies, depend on the mesh. The four-phonon rates are sampled at random, so the lifetime and share of a mode that is scattered mostly that way can be far off.", "It would be 21% higher without four-phonon scattering, the same with one isotope of each element, and the same by relaxation times, which treat every collision as resisting the flow. Tunnelling between modes gives 74% of it, or 1.3 W/(m K), which is left out of the shares of the heat above. Our own correction for the longest sound waves, which phono3py's mesh samples poorly, gives 4% of the conductivity. In grains of 100 nm, whose walls scatter every phonon, it is 1.67 W/(m K), or 98% as much. That includes 1.3 W/(m K) of tunnelling, which was calculated again with the walls' scattering added to the modes' widths. Of the heat in those grains, tunnelling aside, half is carried below 50 cm⁻¹ and nine tenths below 364, and the lowest three branches carry 64%. Tunnelling isn't calculated again for the mean values without four-phonon scattering and with one isotope of each element, but is held at 1.3 W/(m K).", "By the fitted force constants, the lowest optical mode at Γ is 74 cm⁻¹, with 96% of its kinetic energy on F (63% on F3 and 30% on F1); and the lowest mode of the waves that double the cell, at q = (1/2, 1/2, 0), is 35 cm⁻¹, moving the atoms mostly along c, with 48% of its kinetic energy on F (19% on F3 and 18% on F1) and 45% on Zr. Under 40 cm⁻¹ the fit can be off by tens of cm⁻¹, and can hide a weak instability. A mode can be low because its atoms are heavy, so these shares needn't show which atom is held most loosely.", "At 600 K its phonons are strongly damped. Heat then also shifts their frequencies, which is left out, and can change the value by a third or more. The widths and the four-phonon share may be too high, and the conductivity too low, since the crystal has stiff bonds, with phonons up to 3130 cm⁻¹, and where such bonds swing, as in a molecular ion, this method can overstate four-phonon scattering. Hydrogen's zero-point motion is large, and its effect on the force constants is left out. In our test, r²SCAN gave LiH 1.5 times its measured conductivity, and NaH 3 times a pressed pellet's.", "A separate calculation of its harmonic spectrum, by frozen waves, found no imaginary mode at its own wavevectors."]}, "run_times": {"this_property": ["Drawing of randomly displaced supercells: 4 s on 4 vCPUs (AMD EPYC).", "r²SCAN+rVV10 single point, 72 runs: from 6 s (90 atoms, 4 k-points) to 21 s (150 atoms, 2×2×2 k-mesh) on 16 vCPUs (AMD EPYC), summing to 12 min.", "r²SCAN+rVV10 single point, 2 runs (90 atoms, 2 k-points): 10 to 11 s each on 4 vCPUs (AMD EPYC).", "r²SCAN DFPT permittivity and Born charges with their ground state (30 atoms, 36 k-points, further k-points of its own for the field's response): 14 s on 16 vCPUs (AMD EPYC).", "phono3py and FourPhonon, phonon Boltzmann transport with three-phonon scattering and randomly sampled four-phonon processes, after a fit of force constants to given forces (30 atoms, 210 three-phonon q-points): 12 min on 16 vCPUs (AMD EPYC).", "Together these used 6.5 vCPU-hours."]}}